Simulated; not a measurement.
{"formula": "Li5CmO5", "space_group": "C2/m", "property": "magnetic ground state among collinear orders", "method": {"name": "r²SCAN", "program": "dft", "known_error": "On compounds of Ce, Yb and the actinides in our tests, it told rightly whether a magnet has a net moment or is an antiferromagnet in 29 of 41, and gave moments to 30 of 43 that have no magnetic order."}, "notes": ["The moments are spins alone, and a site's is that within a sphere whose radius is about 0.4 of its atom's shortest bond.", "A label such as O1 counts that element's sites, in the structure's order.", "The values with spin–orbit coupling rest on a further run, with no atom moved and the spins started along c. All the others leave it out.", "The polarisation is averaged over about 0.1 eV.", "Nearly all the compounds of Cm from which the hull is built are copies of like elements' compounds, so a missing competing phase is likelier than usual.", "A partly filled 5f shell has several states in r²SCAN, and a calculation can end in one that is up to 0.1 eV per atom above the lowest, with another gap and another ranking of the magnetic orders.", "The moments on curium are the spins alone, without the orbital moment, which opposes the spin and is usually as large or larger. The real moments on curium, and their order, may be quite different, or they may vanish.", "r²SCAN can choose the wrong magnetic order in a metal."], "caution": "Some of these results are doubtful; see the notes after them.", "structure": {"cell": {"a": 9.882, "b": 4.357, "c": 5.998, "beta": 112}, "sites": [["Li", "2a", 0, 0, 0], ["Li", "4i", 0.2906, 0, 0.1672], ["Li", "4i", 0.3159, 0, 0.6355], ["Cm", "2c", 0, 0, 0.5], ["O", "2d", 0, 0.5, 0.5], ["O", "4i", 0.1493, 0, 0.3168], ["O", "4i", 0.1727, 0, 0.8249]], "relaxed_in": "r²SCAN", "starting_structure": "a guess, made by putting other elements into another crystal's structure, with its cell estimated from like compounds, by learned potentials and a fit to DFT's volumes"}, "values": {"magnetic_order": "ferromagnetic", "kind_of_order_is_decided_in_this_method": true, "net_moment_μB_per_formula_unit": 5.0, "magnetisation_T": 0.49, "site_moments_μB": {"Cm": 4.93, "O1": -0.07, "O2": -0.09, "O3": -0.16}, "spin_polarisation_at_fermi_level_percent": 100, "whole_band_gap_of_the_insulating_spin_eV": 3.54, "with_spin_orbit": {"sizes_of_spin_moments_μB": {"Cm": 4.69, "O": 0.09}, "net_spin_moment_μB_per_formula_unit": 4.87}, "without_it_on_the_same_k_points": {"sizes_of_spin_moments_μB": {"Cm": 4.93, "O": 0.11}, "net_spin_moment_μB_per_formula_unit": 5.0}, "list_of_orders": [{"order": "parallel spins", "energy_meV_per_magnetic_atom": 0}, {"order": "spins opposed in none of the Cm–Cm pairs at 4.36 Å, half at 5.40 Å and half at 6.00 Å", "energy_meV_per_magnetic_atom": 6.6}, {"order": "spins opposed in none of the Cm–Cm pairs at 4.36 Å, all at 5.40 Å and none at 6.00 Å", "energy_meV_per_magnetic_atom": 7.7}, {"order": "spins opposed in none of the Cm–Cm pairs at 4.36 Å, all at 5.40 Å and all at 6.00 Å", "energy_meV_per_magnetic_atom": 17.1}, {"order": "spins opposed in all of the Cm–Cm pairs at 4.36 Å, half at 5.40 Å and none at 6.00 Å", "energy_meV_per_magnetic_atom": 91}]}, "ground_state": {"method": "r²SCAN", "program": "dft", "energy_above_hull_meV_per_atom": 33}, "notes_on_the_results": {"notes": ["By their coarse meshes of k-points, the list's energies can be several meV off.", "The pairs that O bridges at over 140° are Cm–O–Cm at 4.36 Å (180°).", "This is the lowest state found from seven collinear starts. The list's distances and energies, per Cm, are from rougher runs with fewer k-points, on the structure relaxed from parallel spins. An order that turns over less often, as with two layers up and two down, or unevenly, as with one spin in four, lies closer to parallel spins, at +6.6 meV per Cm in the rougher runs, but isn't counted as the best other state. The list leaves out further states, from +17.7 up.", "It is a half-metal, with its gap in the minority spin. r²SCAN puts the filled 5f levels of curium too high and the empty ones too low, which can close a gap, and then makes its magnetic order and spin polarisation unreliable. Such salts are usually insulators, so the real crystal may well have a gap."]}}